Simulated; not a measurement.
{"conductor": "Ag (fcc)", "boundary": "Σ33 (441)[1-10] symmetric tilt boundary", "disorientation_deg": 20.1, "series": ["The resistance of grain boundaries in Ag (fcc): symmetric tilt about [1-10]", "The resistance of the Σ33 (441)[1-10] symmetric tilt boundary in cubic conductors"], "method": "Landauer transmission at zero bias between two semi-infinite perfect crystals, from plane-wave PAW DFT in our DFT code, in r²SCAN, PBEsol and LAK (the meta-GGA of Lebeda, Aschebrock and Kümmel), all on one structure. The junction's potential comes from a slab of 160 atoms, with about 15 Å or more of each crystal, k-points that span 38 Å or more, a Gaussian smearing of 0.1 eV and no search for lower electronic states. Each crystal's potential comes from a bulk run of its own. The plane waves fade out smoothly around 420 eV in r²SCAN, 330 eV in PBEsol and 570 eV in LAK. The conductance per area, G, is averaged over the electrons' energies at 300 K, with the atoms at rest, and is summed over 748 inequivalent k-points in r²SCAN, which the program refined. With G₁ and G₂ the perfect crystals' ballistic conductances, the specific resistance is 1/G − (1/G₁ + 1/G₂)/2, a formula that takes the arriving electrons' directions to be randomised. 1 fΩ m² is 10⁻¹⁵ Ω m². In r²SCAN, PBEsol and LAK we left out the program's second self-consistent run, at 300 K and on refined k-points.", "structure_found_by": "The clean boundary is flat, ordered and at 0 K. 13,884 trials on interatomic potentials, ranked by the learned potential PET-MAD, proposed its forms. r²SCAN relaxed the best in a periodic bicrystal, whose boundaries are about 15 Å apart, and this is the lowest that ended soundly, or the simplest that ties with it. It was then set between two perfect crystals at r²SCAN's lattice, which were held at the offset of that bicrystal's grains, and r²SCAN relaxed the 27 Å between them again, in a slab with about 7 Å or more of each.", "tests": "On 15 ordered grain boundaries in 11 conductors, 25 Å of each crystal in the slab changed the resistance by at most 0.5%. Relaxing a region about 10 Å thicker around each of those boundaries changed its resistance by at most 2%. As a second code, SIESTA with TBtrans repeated 200 of our smaller ordered boundaries in PBEsol, on the same structures and by the same formula. Of those, 95 had a guest, and 183 were drawn at random. It gave no result on 2 more. Our DFT code's whole resistance differed from SIESTA's by a median 1.3%, and by at most 20%.", "lab_check": "This method missed its lab check. As a share of what measured polycrystals show for each boundary crossed, which is itself uncertain by up to twofold, the median resistance of clean coincidence boundaries was about 90% in Al, 20% in Cu and 20% in Ni. Against less certain measurements it was about 50% in Au and 80% in Mo. Aluminium's coherent twin resisted 9 times as much as in its one measurement, in each of two programs. Earlier studies by this method missed too, as real boundaries in bulk metals resisted more than the calculated ones.", "doubts": ["Some of these results are doubtful; see the notes after them."], "results": {"r²SCAN": {"specific_resistance_fOhm_m2": 0.199, "conductance_per_fOhm_m2": 0.7627, "perfect_crystal's_ballistic_conductance_per_fOhm_m2": 0.9, "percent_of_channels_reflected": 15.2, "program's_estimate_of_the_k_sum's_error_in_the_conductance_percent": 0.3}, "PBEsol": {"specific_resistance_fOhm_m2": 0.217, "conductance_per_fOhm_m2": 0.7502, "perfect_crystal's_ballistic_conductance_per_fOhm_m2": 0.896, "percent_of_channels_reflected": 16.3, "program's_estimate_of_the_k_sum's_error_in_the_conductance_percent": 0.4}, "LAK": {"specific_resistance_fOhm_m2": 0.192, "conductance_per_fOhm_m2": 0.7677, "perfect_crystal's_ballistic_conductance_per_fOhm_m2": 0.9, "percent_of_channels_reflected": 14.7, "program's_estimate_of_the_k_sum's_error_in_the_conductance_percent": 0.3}}, "range_across_methods_as_percent_of_their_mean": 12.7, "resistivity_that_one_such_boundary_across_a_line_every_10_nm_would_add_uOhm_cm": {"r²SCAN": 1.99, "PBEsol": 2.17, "LAK": 1.92}, "copper_calculated_likewise": {"boundary": "Σ33 (441)[1-10] symmetric tilt boundary", "specific_resistance_fOhm_m2": {"r²SCAN": 0.216, "PBEsol": 0.214, "LAK": 0.224}, "this_boundary's_over_that": {"r²SCAN": 0.92, "PBEsol": 1.0, "LAK": 0.86}}, "the_boundary": {"about": "In r²SCAN, for the clean boundary in the periodic bicrystal. A bond joins atoms within 3.5 Å. An atom is disturbed if its neighbours lie, as a root mean square, over a tenth of the shortest bond from their places in either grain. The grains are distorted even in their middles, so the bicrystal's two boundaries interact. ", "lattice_constants_A": [4.105, 4.105, 4.105], "energy_J_m2": 0.475, "excess_volume_A3_per_A2": 0.24, "repeat's_area_A2": 48.4, "the_boundary's_plane_is": "a glide plane", "disturbed_atoms_per_nm2": 33.1, "net_bonds_missing_per_nm2": 8.3, "shortest_distances_A": {"bicrystal": {"Ag–Ag": 2.73}, "bulk": {"Ag–Ag": 2.9}}}, "its_electrons": {"method": "r²SCAN", "percent_reflected_at_0.15_eV_below_the_Fermi_level_at_it_and_0.15_eV_above": [14, 15, 16], "least_and_most_Bader_charge_e": {"between_the_crystals": {"Ag": [-0.02, 0.01]}, "in_the_lower_crystal": {"Ag": 0.0}}}, "structure": {"repeat_in_the_plane_A": [[2.9027, 0.0, 0.0], [0.0, 16.6748, 0.0]], "lower_crystal": {"fills_the_heights_below_A": 1.192, "vectors_A": [[-2.9027, 0.0, 0.0], [0.0, -16.6748, 0.0], [1.4514, 6.3162, 0.3573]], "atoms_A": [["Ag", 2.177, 12.506, 7.444]]}, "atoms_between_A": [["Ag", 0.726, 5.19, 1.364], ["Ag", 2.177, 11.483, 1.728], ["Ag", 0.726, 1.147, 2.073], ["Ag", 2.177, 7.461, 2.443], ["Ag", 0.726, 13.753, 2.795], ["Ag", 2.177, 3.439, 3.145], ["Ag", 0.726, 9.711, 3.535], ["Ag", 2.177, 16.047, 3.849], ["Ag", 0.726, 5.713, 4.23], ["Ag", 2.177, 11.963, 4.592], ["Ag", 0.726, 1.682, 4.907], ["Ag", 2.177, 7.955, 5.333], ["Ag", 0.726, 14.25, 5.62], ["Ag", 2.177, 3.977, 6.007], ["Ag", 0.726, 10.184, 6.431], ["Ag", 2.177, 16.576, 6.654], ["Ag", 0.726, 6.229, 7.138], ["Ag", 2.177, 12.445, 7.43], ["Ag", 0.726, 2.213, 7.742], ["Ag", 0.726, 14.777, 8.398], ["Ag", 2.177, 8.447, 8.272], ["Ag", 2.177, 4.486, 8.894], ["Ag", 2.177, 0.411, 9.451], ["Ag", 0.726, 10.663, 9.332], ["Ag", 2.177, 13.015, 10.191], ["Ag", 0.726, 6.766, 10.102], ["Ag", 0.726, 2.637, 10.599], ["Ag", 0.726, 15.327, 11.18], ["Ag", 2.177, 9.018, 11.376], ["Ag", 2.177, 4.843, 11.732], ["Ag", 0.726, 11.406, 12.117], ["Ag", 2.177, 0.805, 12.32], ["Ag", 2.177, 13.7, 12.955], ["Ag", 0.726, 7.086, 13.001], ["Ag", 0.726, 2.86, 13.53], ["Ag", 0.726, 9.68, 14.244], ["Ag", 0.726, 15.926, 14.212], ["Ag", 2.177, 5.019, 14.488], ["Ag", 0.726, 13.356, 15.29], ["Ag", 2.177, 7.588, 15.566], ["Ag", 2.177, 1.343, 15.533], ["Ag", 2.177, 11.197, 16.247], ["Ag", 2.177, 15.424, 16.777], ["Ag", 0.726, 5.363, 16.822], ["Ag", 0.726, 9.142, 17.457], ["Ag", 2.177, 3.069, 17.661], ["Ag", 0.726, 13.181, 18.045], ["Ag", 0.726, 0.681, 18.401], ["Ag", 2.177, 6.989, 18.597], ["Ag", 2.177, 10.974, 19.178], ["Ag", 2.177, 15.103, 19.676], ["Ag", 0.726, 4.678, 19.586], ["Ag", 2.177, 2.325, 20.446], ["Ag", 0.726, 8.748, 20.326], ["Ag", 0.726, 12.823, 20.883], ["Ag", 0.726, 0.109, 21.506], ["Ag", 2.177, 6.439, 21.379], ["Ag", 2.177, 10.55, 22.036], ["Ag", 0.726, 4.107, 22.347], ["Ag", 2.177, 14.567, 22.64], ["Ag", 0.726, 8.239, 23.123], ["Ag", 2.177, 1.847, 23.346], ["Ag", 0.726, 12.314, 23.771], ["Ag", 2.177, 5.913, 24.157], ["Ag", 0.726, 16.293, 24.445], ["Ag", 2.177, 10.02, 24.871], ["Ag", 0.726, 3.625, 25.185], ["Ag", 2.177, 14.05, 25.548], ["Ag", 0.726, 7.709, 25.928], ["Ag", 2.177, 1.374, 26.242], ["Ag", 0.726, 11.777, 26.632], ["Ag", 2.177, 5.416, 26.982], ["Ag", 0.726, 15.798, 27.334], ["Ag", 2.177, 9.484, 27.704], ["Ag", 0.726, 3.146, 28.049], ["Ag", 2.177, 13.527, 28.413]], "upper_crystal": {"fills_the_heights_above_A": 28.586, "vectors_A": [[2.9027, 0.0, 0.0], [0.0, 16.6748, 0.0], [-1.4514, -6.3162, 0.3573]], "atoms_A": [["Ag", 0.726, 4.169, 22.333]]}}, "notes_on_the_results": {"doubts": ["Few or none of the search's random starts led straight to this form, so a lower one may well exist.", "A lower candidate was set aside, since its grains had distorted to their middles or its relaxation hadn't ended.", "The bicrystal in which it was searched was distorted even in its grains' middles, so thicker grains may have another form."]}, "run_times": ["r²SCAN relaxation between two leads, in our DFT code (116 atoms): 18 s on one H100.", "r²SCAN transmission in our DFT code (160 atoms): 3,182 s on 32 vCPUs (AMD EPYC).", "PBEsol transmission in our DFT code (160 atoms): 1,378 s on 32 vCPUs (AMD EPYC).", "LAK transmission in our DFT code (160 atoms): 3,056 s on 32 vCPUs (Intel Xeon)."]}